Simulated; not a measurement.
{"formula": "C4H8O2S2", "space_group": "P2_1/c", "property": "refractive index and optical absorption", "method": {"name": "r²SCAN+rVV10 by independent particles, moved to HSE06's gap, without excitons, local fields, phonons or spin–orbit coupling", "program": "dft", "known_error": "In our tests on three crystals of molecules or rare-gas atoms the refractive index was 6 to 9% too high, partly because their relaxed cells are denser than the measured ones."}, "notes": ["Local fields, which are strong in a molecule or a molecular ion, would lower the index most along its bonds, and can halve the birefringence, though they hardly changed a carbonate's.", "The onsets rest on HSE06's gap, which is too narrow in such crystals, and leave out excitons, which lower a real edge and so take back much of that error, or reverse it. In our two tests, that gap lay 0.3 and 0.4 eV above the measured edge of absorption.", "Coordinates of k are in the reciprocal axes of the conventional cell.", "The remaining notes are on the crystal's structure and ground state.", "In a crystal of molecules, the gap in r²SCAN+rVV10 was typically 35 to 45% narrower than by G₀W₀ in our tests."], "values": {"refractive_index_at_long_wavelengths": 1.71, "electronic_permittivity": 2.92, "refractive_index_at_589_nm": 1.73, "refractive_index_at_589_nm_by_polarisation": {"along b": 1.69, "at 44° from a": 1.71, "at 15° from c": 1.79}, "birefringence_at_long_wavelengths": 0.097, "birefringence_at_589_nm": 0.102, "abbe_number": 49, "onset_of_direct_absorption_at_1_per_μm_eV": 5.94, "onset_above_band_gap_eV": 0.24, "onset_of_direct_absorption_at_10_per_μm_eV": 6.26, "direct_absorption_at_589_nm_per_μm": 0, "efficiency_of_an_ideal_solar_cell_0.5_μm_thick_by_direct_absorption_percent": 0.0}, "structure": {"cell": {"a": 6.244, "b": 6.312, "c": 8.949, "beta": 119.26}, "sites": [["C", "4e", 0.1211, 0.2221, 0.0605], ["C", "4e", 0.2752, 0.0258, 0.1379], ["H", "4e", 0.1115, 0.2309, 0.4398], ["H", "4e", 0.1903, 0.1461, 0.6509], ["H", "4e", 0.2591, 0.5368, 0.7459], ["H", "4e", 0.4677, 0.0596, 0.1788], ["O", "4e", 0.1791, 0.593, 0.326], ["S", "4e", 0.1938, 0.6893, 0.4852]], "relaxed_in": "r²SCAN+rVV10", "starting_structure": "a measured one from the Crystallography Open Database"}, "ground_state": {"method": "r²SCAN+rVV10", "program": "dft", "energy_above_hull_meV_per_atom": 204, "magnetic_order": "none"}, "notes_on_the_results": {"notes": ["Every transition is moved up by 1.13 eV, which makes the least direct gap 5.85 eV, as in HSE06. The band gap in HSE06 is 5.70 eV, and without phonons nothing is absorbed between the two.", "The transition across r²SCAN+rVV10's least direct gap, at a point near k = (0.05, 0, 0.05), is weak: its Kane energy 2|p|²/m is 0.08 eV, as a mean over polarisations. The first transition at that point whose mean Kane energy is 1 eV or more lies 1.76 eV higher.", "Some polarisation reaches 1 per μm at 5.89 eV, and at 6.15 eV all of them do, a spread of 0.26 eV. The first polarisation lies at 17° from c and the last at 15° from a, 87° apart.", "Up to 13 eV, the mean ε₂, smoothed by 0.1 eV, has peaks of 1.4 at 6.7 eV, 2.1 at 7.6 eV, 4.3 at 10.4 eV and 4.7 at 11.9 eV."]}, "run_times": {"this_property": ["HSE06 single point with band energies (32 atoms, 3×3×3 k-mesh, bands at 8 k-points): 13 s on 16 vCPUs (AMD EPYC).", "r²SCAN+rVV10 single point with independent-particle optics (32 atoms, 60 k-points, 124 bands, k·p interpolation between the k-points): 20 s on 16 vCPUs (AMD EPYC).", "r²SCAN+rVV10 single point with independent-particle optics (32 atoms, 60 k-points, 1 k-point for the optics, 52 empty bands): 14 s on 16 vCPUs (AMD EPYC).", "Together these used 13 vCPU-minutes."]}}